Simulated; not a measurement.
{"formula": "K2MnTiS4", "space_group": "Fddd", "property": "magnetic ground state among collinear orders", "method": {"name": "r²SCAN+rVV10", "program": "dft", "known_error": "On insulators without a U in our tests, it told rightly whether a magnet has a net moment or is an antiferromagnet in 124 of 135, missed measured ordered moments by 0.4 μB on average, and gave an order to 9 of 22 that really have none. Its competing phases and elements may have used any of our builds. Put on one zero, their energies agreed within 0.13 meV per atom in nine of ten, but about one magnetic run in fifty ended in another state."}, "notes": ["The moments are spins alone, and a site's is that within a sphere whose radius is about 0.4 of its atom's shortest bond.", "Without a U, the gap in r²SCAN+rVV10 of a compound with moments on an open d shell can be several times too narrow."], "caution": "Some of these results are doubtful; see the notes after them.", "values": {"magnetic_order": "antiferromagnetic", "kind_of_order_is_decided_in_this_method": true, "net_moment_μB_per_formula_unit": 0.0, "site_moments_μB": {"Mn": [3.93, -3.93], "Ti": [0.19, -0.19], "S": [0.03, -0.03]}, "list_of_orders": [{"order": "the ground state's order (spins opposed in none of the Mn–Mn pairs at 5.77 Å, all at 6.70 Å and none at 7.10 Å)", "energy_meV_per_magnetic_atom": -4.8}, {"order": "spins opposed in none of the Mn–Mn pairs at 5.77 Å, half at 6.70 Å and all at 7.10 Å", "energy_meV_per_magnetic_atom": -4.0}, {"order": "spins opposed in none of the Mn–Mn pairs at 5.77 Å, half at 6.70 Å and none at 7.10 Å", "energy_meV_per_magnetic_atom": -2.4}, {"order": "parallel spins", "energy_meV_per_magnetic_atom": 0}, {"order": "spins opposed in all of the Mn–Mn pairs at 5.77 Å, 1/4 at 6.70 Å and half at 7.10 Å", "energy_meV_per_magnetic_atom": 4.9}]}, "structure": {"origin_choice": 2, "cell": {"a": 5.766, "b": 12.969, "c": 22.734}, "sites": [["K", "16g", 0.125, 0.125, 0.3033], ["Mn", "8a", 0.125, 0.125, 0.125], ["Ti", "8b", 0.125, 0.125, 0.625], ["S", "32h", 0.1141, 0.2737, 0.8205]], "relaxed_in": "r²SCAN+rVV10", "starting_structure": "a calculated one from the Alexandria database"}, "ground_state": {"method": "r²SCAN+rVV10", "program": "dft", "energy_above_hull_meV_per_atom": 51}, "notes_on_the_results": {"notes": ["By their coarse meshes of k-points, the list's energies can be several meV off.", "Spins are parallel out to 5.77 Å, and opposed in all of the Mn–Mn pairs at 6.70 Å and in none at 7.10 Å. The spins form alternating (001) layers, 5.7 Å apart.", "This is the lowest state found from six collinear starts. The list's distances and energies, per Mn, are from rougher runs with fewer k-points, on the structure relaxed from parallel spins. With the full k-points, and relaxed only where that promised a gain, this state lies 4.8 meV per Mn below parallel spins. Relaxing this order promised next to no gain, so its structure is the one to which the parallel start relaxed. The list leaves out further states, from +7.1 up."]}}